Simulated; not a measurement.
{"formula": "MgTaIrZn", "space_group": "F-43m", "property": "band gap", "method": {"name": "HSE06, without phonons or spin–orbit coupling, but for the values that name the coupling", "program": "dft", "known_error": "In our tests on nine compounds of Pd, Pt or Ir without moments, none an oxide, fluoride or chloride, HSE06 missed the measured gap by 0.3 eV on average, either way."}, "notes": ["In our tests on eight semiconductors of Ru or Ir, HSE06's gaps were 0.3 eV wider than measured on average, and r²SCAN's were the nearer in six.", "The change that spin–orbit coupling makes to the gap is from HSE06 made self-consistent with it."], "structure": {"cell": {"a": 6.286}, "sites": [["Mg", "4a", 0, 0, 0], ["Ta", "4b", 0.5, 0.5, 0.5], ["Ir", "4c", 0.25, 0.25, 0.25], ["Zn", "4d", 0.75, 0.75, 0.75]], "relaxed_in": "r²SCAN", "starting_structure": "a calculated one from the Open Quantum Materials Database"}, "values": {"band_gap_eV": 0.32, "gap_type": "indirect", "valence_top_at": "L", "conduction_bottom_at": "X", "least_direct_gap_eV": 1.27, "least_direct_gap_at": "X", "band_gap_with_spin_orbit_eV": 0.36, "least_direct_gap_with_spin_orbit_eV": 1.37}, "ground_state": {"method": "r²SCAN", "program": "dft", "energy_above_hull_meV_per_atom": 98, "band_gap_eV": 0.09, "band_gap_with_spin_orbit_eV": 0.1, "magnetic_order": "none"}, "run_times": {"this_property": ["HSE06 single point with band energies (4 atoms, 6×6×6 k-mesh, bands at 1 k-point): 15 s on 16 vCPUs (Intel Xeon).", "HSE06 single point (4 atoms, 4×4×4 k-mesh): 7 s on 16 vCPUs (Intel Xeon).", "HSE06+SOC single point (4 atoms, 4×4×4 k-mesh): 20 s on 16 vCPUs (Intel Xeon).", "Together these used 11 vCPU-minutes."]}}